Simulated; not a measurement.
{"material": "amorphous Ga₂Sn₂O₇ on 4H-SiC", "family": "amorphous insulators on GaN and silicon carbide", "design": {"channel": "4H-SiC", "host": "Sn", "guest": "Ga", "share": 0.5, "nitrogen": 0}, "what": "one cell of amorphous Ga₂Sn₂O₇", "formula": "Ga22Sn22O77", "method": "Quenched from the melt with the learned potential PET-MAD, which also gave the vibrations, and relaxed with its cell in r²SCAN (our DFT code). The gap with vibrations is from one snapshot, so its difference from the gap at rest is noisy. A gap is at Γ. It passes over one filled level for every 20 anions, and up to as many empty ones that are spread over fewer than ten atoms. The optical permittivity is from r²SCAN in VASP.", "check_against_measurements": {"summary": "Barriers for holes were compared with 18 photoemission values from three groups, mostly of simple oxides on GaN. A change of insulator within one group's values was 0.63 eV off, against 1.03 eV for predicting no change, but among the metal oxides alone it was hardly better than predicting no change. Barriers for electrons failed the same check (1.6 eV off, no better than no change), and oxynitrides, the interface's own dipole and the other properties are unchecked.", "properties": {"barrier for holes": {"bar": "missed, with an error in a change of 0.63 eV, where 0.5 was allowed and predicting no change gives 1.03", "least_change_taken_as_resolved": "0.65 eV"}}, "failed": {"barrier for electrons": "an error in a change of 1.63 eV, against a bar of 0.50 and 1.60 for predicting no change"}}, "known_limit": "Against 12 measured cases on GaN and SiC, ten of this method's conduction edges were within about 0.8 eV, as often high as low. MgO's was about 3 eV too low, and that of an oxide of Al and Ti 1.5 eV too high. So a change in the barrier for electrons between insulators was no better than predicting none.", "caveats": ["By our own rule, a cell is partly crystallised if its cations' strongest Bragg peak is over half a perfect crystal's. Glassy ones have 0.15 to 0.4 of it, and some lie between.", "The hybrid's gaps of these glasses can miss those of real films by about 2 eV either way. Silica's is 9.9 eV against a measured 8.9 (Afanas'ev and Stesmans, 2000), and MgO's barriers on GaN are 2.3 eV for holes and 0.1 for electrons, against a measured 1.2 and 2.8 (Supardan and colleagues, 2019)."], "quench_ps": 14.7, "partly_crystallised": false, "density_g_cm3": 5.707, "optical_permittivity_zz": 3.841, "gap_ev": {"r2scan": 1.764, "hse06": 2.832, "dielectric_dependent_pbe0": 3.666, "dielectric_dependent_pbe0_with_vibrations": 3.377}, "cations": {"Ga": {"anions_around": 4.273, "median_bond_angstrom": 1.873}, "Sn": {"anions_around": 5.773, "median_bond_angstrom": 2.074}}, "largest_force_left_ev_angstrom": 0.022, "structure_from_learned_potential": {"lattice_angstrom": [[11.611, 0.0, 0.0], [0.0, 11.611, 0.0], [0.0, 0.0, 11.611]], "sites_fractional": [["O", 0.3938, 0.2303, 0.4137], ["O", 0.3388, 0.0894, 0.6449], ["O", 0.8329, 0.6337, 0.4977], ["Sn", 0.6281, 0.3366, 0.7243], ["Sn", 0.3206, 0.2784, 0.9928], ["Sn", 0.3479, 0.0095, 0.0229], ["Ga", 0.0367, 0.7081, 0.9636], ["O", 0.7518, 0.2477, 0.8193], ["O", 0.0099, 0.7027, 0.3556], ["O", 0.7937, 0.6796, 0.9291], ["Sn", 0.796, 0.8465, 0.8764], ["Ga", 0.7012, 0.2546, 0.2045], ["O", 0.1682, 0.874, 0.2901], ["Sn", 0.2935, 0.0922, 0.4684], ["O", 0.334, 0.4597, 0.3595], ["O", 0.8572, 0.8386, 0.7128], ["Ga", 0.3825, 0.2134, 0.2488], ["O", 0.3466, 0.332, 0.8238], ["Ga", 0.0921, 0.6411, 0.2361], ["O", 0.2969, 0.3254, 0.1682], ["O", 0.9464, 0.6072, 0.753], ["Ga", 0.8993, 0.4839, 0.8559], ["Ga", 0.382, 0.6947, 0.5259], ["O", 0.3558, 0.8711, 0.7796], ["Ga", 0.1447, 0.0271, 0.2339], ["O", 0.0718, 0.4833, 0.569], ["Ga", 0.8702, 0.6917, 0.6421], ["O", 0.6349, 0.8879, 0.413], ["O", 0.0073, 0.5515, 0.9655], ["O", 0.6964, 0.3822, 0.0969], ["O", 0.6192, 0.7831, 0.8366], ["O", 0.7401, 0.4616, 0.8596], ["Ga", 0.0367, 0.3281, 0.6224], ["O", 0.5905, 0.6072, 1.0], ["O", 0.4731, 0.5338, 0.1901], ["O", 0.1467, 0.7135, 0.8447], ["O", 0.4867, 0.5645, 0.5167], ["Ga", 0.1432, 0.4716, 0.9447], ["O", 0.4084, 0.1557, 0.0942], ["O", 0.3121, 0.1259, 0.8914], ["O", 0.4696, 0.321, 0.6409], ["O", 0.4352, 0.7502, 0.3705], ["Ga", 0.2965, 0.756, 0.8809], ["Sn", 0.0871, 0.9796, 0.9358], ["Sn", 0.6496, 0.6071, 0.8312], ["Sn", 0.3573, 0.4814, 0.7322], ["O", 0.0064, 0.0808, 0.2761], ["Sn", 0.0192, 0.2485, 0.8592], ["O", 0.7439, 0.4148, 0.6074], ["O", 0.254, 0.5125, 0.0486], ["O", 0.3523, 0.7342, 0.0348], ["O", 0.5784, 0.7583, 0.1945], ["Sn", 0.4993, 0.8956, 0.2874], ["O", 0.1056, 0.9596, 0.7553], ["Sn", 0.4418, 0.3824, 0.4799], ["Ga", 0.3981, 0.1951, 0.7526], ["Sn", 0.8313, 0.7043, 0.3409], ["O", 0.2747, 0.0969, 0.2937], ["O", 0.4413, 0.9965, 0.4259], ["O", 0.9658, 0.8504, 0.9391], ["O", 0.5407, 0.2765, 0.234], ["O", 0.5508, 0.1848, 0.7982], ["O", 0.3679, 0.911, 0.174], ["Sn", 0.4174, 0.577, 0.0195], ["Ga", 0.5408, 0.9306, 0.5312], ["O", 0.7245, 0.1669, 0.0699], ["O", 0.73, 0.0054, 0.8801], ["O", 0.1839, 0.4877, 0.7918], ["O", 0.6104, 0.394, 0.4374], ["O", 0.2946, 0.4251, 0.5722], ["O", 0.3881, 0.6165, 0.8541], ["Sn", 0.6669, 0.5505, 0.5244], ["O", 0.108, 0.2204, 0.7148], ["O", 0.8705, 0.0749, 0.6796], ["O", 0.7964, 0.2969, 0.3149], ["Sn", 0.1126, 0.8184, 0.4515], ["Ga", 0.5438, 0.3985, 0.1344], ["O", 0.7419, 0.869, 0.0469], ["O", 0.8308, 0.6404, 0.1821], ["Ga", 0.9659, 0.9531, 0.6665], ["O", 0.1393, 0.1653, 0.4875], ["O", 0.148, 0.314, 0.9664], ["O", 0.6668, 0.6206, 0.3634], ["O", 0.9143, 0.3438, 0.966], ["O", 0.5405, 0.4901, 0.7567], ["Ga", 0.259, 0.7859, 0.1627], ["Ga", 0.2518, 0.96, 0.6897], ["O", 0.9324, 0.2677, 0.513], ["Sn", 0.7091, 0.0965, 0.7346], ["Ga", 0.2666, 0.4769, 0.2117], ["Ga", 0.7456, 0.9779, 0.3393], ["Ga", 0.5121, 0.8569, 0.751], ["O", 0.0405, 0.7428, 0.599], ["O", 0.2357, 0.9215, 0.5335], ["O", 0.9733, 0.0999, 0.924], ["Sn", 0.1928, 0.5072, 0.4501], ["Ga", 0.5247, 0.6423, 0.2973], ["O", 0.8023, 0.0957, 0.4251], ["O", 0.294, 0.637, 0.6589], ["Sn", 0.116, 0.6176, 0.6965], ["O", 0.6676, 0.2015, 0.601], ["O", 0.7086, 0.6448, 0.6708], ["O", 0.8415, 0.8656, 0.2982], ["O", 0.2267, 0.679, 0.4604], ["O", 0.4805, 0.7991, 0.6001], ["Ga", 0.7624, 0.3053, 0.9691], ["Sn", 0.9807, 0.1144, 0.4383], ["O", 0.9979, 0.9489, 0.5078], ["O", 0.4561, 0.4012, 0.0038], ["O", 0.2324, 0.8898, 0.9595], ["Sn", 0.757, 0.2804, 0.4784], ["O", 0.2563, 0.6452, 0.2364], ["O", 0.1716, 0.0506, 0.0785], ["Sn", 0.6473, 0.0162, 0.0415], ["Sn", 0.7069, 0.7046, 0.0878], ["O", 0.0994, 0.735, 0.1069], ["O", 0.5931, 0.975, 0.6736], ["O", 0.1151, 0.4878, 0.2892], ["O", 0.9587, 0.3763, 0.7544], ["O", 0.6233, 0.009, 0.2206], ["O", 0.5049, 0.9635, 0.9686]]}, "structure_after_r2scan": {"lattice_angstrom": [[11.268, -0.264, -0.124], [-0.264, 11.741, -0.053], [-0.124, -0.053, 11.835]], "sites_fractional": [["O", 0.3916, 0.231, 0.4103], ["O", 0.3471, 0.0894, 0.6402], ["O", 0.8262, 0.6508, 0.5004], ["Sn", 0.6447, 0.3449, 0.7268], ["Sn", 0.3083, 0.2695, 0.9828], ["Sn", 0.3436, 0.0091, 0.0415], ["Ga", 0.0403, 0.715, 0.9599], ["O", 0.7658, 0.2454, 0.8312], ["O", 0.0062, 0.6941, 0.3595], ["O", 0.795, 0.6857, 0.9273], ["Sn", 0.8013, 0.8527, 0.8788], ["Ga", 0.6972, 0.2593, 0.2084], ["O", 0.1538, 0.8761, 0.3085], ["Sn", 0.2992, 0.0832, 0.4624], ["O", 0.3335, 0.4639, 0.3607], ["O", 0.8569, 0.8433, 0.717], ["Ga", 0.3693, 0.2184, 0.2471], ["O", 0.34, 0.3181, 0.8124], ["Ga", 0.0966, 0.6485, 0.2426], ["O", 0.2897, 0.3286, 0.1655], ["O", 0.9435, 0.6078, 0.7488], ["Ga", 0.8967, 0.4866, 0.8507], ["Ga", 0.3853, 0.6903, 0.5217], ["O", 0.3606, 0.8718, 0.7769], ["Ga", 0.1273, 0.016, 0.2433], ["O", 0.0685, 0.4877, 0.5697], ["Ga", 0.8692, 0.6997, 0.646], ["O", 0.6436, 0.885, 0.4129], ["O", 0.0046, 0.5586, 0.9591], ["O", 0.693, 0.3783, 0.0949], ["O", 0.6171, 0.7843, 0.8356], ["O", 0.7329, 0.4634, 0.8489], ["Ga", 0.0361, 0.3373, 0.6272], ["O", 0.5927, 0.6022, 0.9963], ["O", 0.468, 0.5286, 0.1813], ["O", 0.1521, 0.7128, 0.8429], ["O", 0.4868, 0.5615, 0.522], ["Ga", 0.1344, 0.4701, 0.9446], ["O", 0.4006, 0.1644, 0.0921], ["O", 0.2681, 0.1059, 0.9109], ["O", 0.4823, 0.3181, 0.6298], ["O", 0.4431, 0.7423, 0.371], ["Ga", 0.3066, 0.7603, 0.8801], ["Sn", 0.104, 0.9941, 0.931], ["Sn", 0.6429, 0.6103, 0.8285], ["Sn", 0.3506, 0.4783, 0.7312], ["O", 0.993, 0.0799, 0.2869], ["Sn", 0.0001, 0.2456, 0.8495], ["O", 0.7526, 0.4234, 0.6043], ["O", 0.2466, 0.5172, 0.0503], ["O", 0.37, 0.7317, 0.0273], ["O", 0.5813, 0.7548, 0.1928], ["Sn", 0.504, 0.8878, 0.2895], ["O", 0.1119, 0.9635, 0.7555], ["Sn", 0.439, 0.3829, 0.4781], ["Ga", 0.41, 0.2095, 0.7247], ["Sn", 0.8265, 0.7044, 0.3388], ["O", 0.2718, 0.0914, 0.2909], ["O", 0.4492, 0.9936, 0.4234], ["O", 0.976, 0.8567, 0.9356], ["O", 0.5353, 0.2806, 0.2334], ["O", 0.5553, 0.1933, 0.7967], ["O", 0.3652, 0.9032, 0.1809], ["Sn", 0.4149, 0.571, 0.0123], ["Ga", 0.5509, 0.9303, 0.5276], ["O", 0.731, 0.1674, 0.0799], ["O", 0.7265, 0.0055, 0.8833], ["O", 0.1793, 0.487, 0.7933], ["O", 0.6124, 0.3944, 0.4381], ["O", 0.2896, 0.4161, 0.5707], ["O", 0.3909, 0.6149, 0.8502], ["Sn", 0.6682, 0.5522, 0.5233], ["O", 0.0997, 0.2263, 0.7137], ["O", 0.8764, 0.0809, 0.6918], ["O", 0.7972, 0.2963, 0.32], ["Sn", 0.1074, 0.8182, 0.4591], ["Ga", 0.5349, 0.3934, 0.1278], ["O", 0.7486, 0.8704, 0.047], ["O", 0.8284, 0.6404, 0.182], ["Ga", 0.967, 0.96, 0.6709], ["O", 0.1479, 0.1559, 0.4903], ["O", 0.1409, 0.3145, 0.9575], ["O", 0.6641, 0.6118, 0.3592], ["O", 0.9183, 0.3518, 0.9649], ["O", 0.5344, 0.4853, 0.7542], ["Ga", 0.2654, 0.7753, 0.1383], ["Ga", 0.2581, 0.9613, 0.6889], ["O", 0.9385, 0.2713, 0.5121], ["Sn", 0.7112, 0.1015, 0.7421], ["Ga", 0.2642, 0.4781, 0.2113], ["Ga", 0.7573, 0.9779, 0.3382], ["Ga", 0.5171, 0.8547, 0.7413], ["O", 0.0426, 0.7441, 0.6036], ["O", 0.2407, 0.919, 0.5373], ["O", 0.9752, 0.0988, 0.9241], ["Sn", 0.1898, 0.5079, 0.4505], ["Ga", 0.5214, 0.6377, 0.2885], ["O", 0.7976, 0.0954, 0.4345], ["O", 0.2948, 0.629, 0.6538], ["Sn", 0.1164, 0.6185, 0.6971], ["O", 0.6829, 0.2094, 0.6116], ["O", 0.7035, 0.6462, 0.6722], ["O", 0.8462, 0.8635, 0.2962], ["O", 0.226, 0.6784, 0.4587], ["O", 0.4838, 0.8, 0.5946], ["Ga", 0.7673, 0.2972, 0.9815], ["Sn", 0.9809, 0.1137, 0.4481], ["O", 0.9916, 0.9486, 0.5162], ["O", 0.4461, 0.3966, 0.9963], ["O", 0.2367, 0.8812, 0.9677], ["Sn", 0.7587, 0.2848, 0.4805], ["O", 0.2643, 0.6496, 0.2315], ["O", 0.1622, 0.03, 0.094], ["Sn", 0.6561, 0.0132, 0.0474], ["Sn", 0.71, 0.7067, 0.0845], ["O", 0.1006, 0.7326, 0.1074], ["O", 0.5985, 0.9775, 0.6709], ["O", 0.113, 0.4933, 0.2901], ["O", 0.9496, 0.3791, 0.7515], ["O", 0.631, 0.0036, 0.2222], ["O", 0.501, 0.9725, 0.9823]]}, "run_times": ["r²SCAN and HSE06 on the channel's crystal in our DFT code (8 atoms): 8 s on 16 vCPUs (Intel Xeon).", "melt, quench and vibrations of the glass with PET-MAD, 6 runs (121 atoms): 1,995 to 3,324 s each on 4 vCPUs (AMD EPYC).", "r²SCAN relaxation of the glass in our DFT code, 6 runs (121 atoms): 168 to 764 s each on 16 vCPUs (AMD EPYC, Intel Xeon).", "levels of the glass in our DFT code, once with HSE06 and twice with dielectric-dependent PBE0, 6 runs (121 atoms): 390 to 684 s each on 16 vCPUs (AMD EPYC, Intel Xeon).", "melt and quench of the insulator on the channel with PET-MAD, 10 runs (290 atoms): 951 to 1,818 s each on 16 vCPUs (AMD EPYC, Intel Xeon).", "r²SCAN relaxation of the stack in our DFT code, 10 runs (386 atoms): 301 to 1,641 s each on 16 vCPUs (AMD EPYC, Intel Xeon)."]}